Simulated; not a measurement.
{"formula": "KMnFeCl6", "space_group": "P312", "property": "magnetic ground state among collinear orders", "method": {"name": "r²SCAN+U+rVV10 (U = 1.7 eV on Mn and 2.5 eV on Fe)", "program": "dft", "known_error": "On oxides and halides with a U in our tests, it told rightly whether a magnet has a net moment or is an antiferromagnet in 158 of 184, missed measured ordered moments by 0.3 μB on average, and gave an order to 10 of 11 that really have none. Its competing phases and elements may have used any of our builds. Put on one zero, their energies agreed within 0.13 meV per atom in nine of ten, but about one magnetic run in fifty ended in another state."}, "notes": ["The moments are spins alone, and a site's is that within a sphere whose radius is about 0.4 of its atom's shortest bond.", "In our tests on five chlorides and bromides, the gap in r²SCAN with a U was up to 1.5 eV too narrow."], "caution": "Some of these results are doubtful; see the notes after them.", "structure": {"cell": {"a": 6.418, "c": 6.673}, "sites": [["K", "1a", 0, 0, 0], ["Mn", "1d", "1/3", "2/3", 0.5], ["Fe", "1f", "2/3", "1/3", 0.5], ["Cl", "6l", 0.3787, 0.0149, 0.7089]], "relaxed_in": "r²SCAN+U+rVV10 (U = 1.7 eV on Mn and 2.5 eV on Fe)", "starting_structure": "a calculated one from the Alexandria database"}, "values": {"magnetic_order": "ferrimagnetic", "kind_of_order_is_decided_in_this_method": true, "net_moment_μB_per_formula_unit": 0.0, "site_moments_μB": {"Mn": 4.47, "Fe": -4.07, "Cl": -0.08}, "list_of_orders": [{"order": "spins opposed in all of the Fe–Mn pairs at 3.70 Å and all of the Mn–Mn pairs at 6.71 Å", "energy_meV_per_magnetic_atom": -9.3}, {"order": "the ground state's order (spins opposed in all of the Fe–Mn pairs at 3.70 Å and none of the Mn–Mn pairs at 6.71 Å)", "energy_meV_per_magnetic_atom": -9.2}, {"order": "spins opposed in 2/3 of the Fe–Mn pairs at 3.70 Å and all of the Mn–Mn pairs at 6.71 Å", "energy_meV_per_magnetic_atom": -7.0}, {"order": "parallel spins", "energy_meV_per_magnetic_atom": 0}]}, "ground_state": {"method": "r²SCAN+U+rVV10", "program": "dft", "energy_above_hull_meV_per_atom": 15}, "notes_on_the_results": {"notes": ["By their coarse meshes of k-points, the list's energies can be several meV off.", "The crystal's relaxation began in space group P1 with 9 atoms in the primitive cell, and ended within 0.03 Å of the higher symmetry of space group P312.", "Spins are opposed in all of the Fe–Mn pairs at 3.71 Å.", "No state is clearly lower than this one, of those found from eight collinear starts. The list's distances and energies, per Mn or Fe atom, are from rougher runs with fewer k-points, on the structure relaxed from parallel spins. With the two compared states relaxed and with the full k-points, this state lies 9.9 meV per Mn or Fe atom below parallel spins. The list leaves out further states, from −7.0 up."]}}